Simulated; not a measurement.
{"property": "XPS core-level shifts at a defect", "host": "monoclinic ZrO₂", "formula": "ZrO2", "space_group": "P2_1/c", "defect": "Ga on a site of Zr next to Sr on a site of Zr", "symbol": "Ga_Zr–Sr_Zr(-3)", "charge": -3, "series": ["Core-level shifts of Ga in monoclinic ZrO₂", "Core-level shifts of Sr in monoclinic ZrO₂", "Core-level shifts of the host's atoms around a guest on a site of Zr next to Sr on a site of Zr in monoclinic ZrO₂"], "method": "Every value is calculated by DFT, and not measured, in the plane-wave PAW program VASP 6.6.1. The cell has 144 sites, on a lattice from r²SCAN in our DFT code, with one mean-value k-point, a cutoff of 410 eV, a finer grid for the density than usual and the PAW files Ga_d_GW, O, Sr_sv and Zr_sv. The start is the lowest state of this charge in an earlier search of many sites, shapes and spins, in r²SCAN and HSE06. Its relaxation is in the meta-GGA r²SCAN, as a closed shell. That state's bonds, charges and core levels are used to choose at most three atoms, within 5.5 Å of the defect. On that structure, r²SCAN, the screened hybrid HSE06 and the GGA PBEsol give each one's binding energy as the difference of two total energies (ΔSCF), without and with a whole core hole. Its electron leaves the cell, the valence electrons relax, and the atoms and the other core electrons are held. The hole has no spin, and there is no spin–orbit coupling. Such an energy holds a constant of the PAW file, so only its shift is given, from a reference in the same supercell. Our own code aligns each cell with the perfect one by its far atoms' core levels, and takes out the potential of a charged defect's images, as Kumagai and Oba's point charges (Phys. Rev. B 89, 195205) in the crystal's calculated static permittivity. Bader charges are from critic2, with the smooth valence density summed in the whole density's basins, so they can differ from all-electron ones. The warm-ups start from neutral atoms' density, which in a charged cell draws a harmless warning from VASP's mixer (BRMIX).", "definitions": "A positive shift is to a higher binding energy. It's that between two peaks of one sample, with one Fermi level, in the limit of few defects. A defect that moves the Fermi level also moves all the peaks together, which isn't counted. A charged defect's own potential is counted, with no screening by free carriers or by a nearby defect of the other sign. The initial-state part is from the Kohn–Sham core level in the ground state, and the screening part is the rest, which is negative where the electrons screen the hole better than at the reference. The final state is the one that an SCF with a closed shell reached, and there are no satellites, widths or intensities. Few atoms lie beside a dilute defect, so a shift doesn't show that its peak could be seen. A small v is a vacancy.", "lab_check": "This method missed its lab check, whose mark was a mean miss of 25%. On 36 shifts of a host's atom with one or two known bonds changed, r²SCAN's mean miss was 0.63 eV, or 56% of the measured shifts' mean size (59% in HSE06 and 52% in PBEsol). Of the 34 that were measured at 0.3 eV or more, it gave 33 the right sign and 1 almost no shift, but it gave the smaller shift of Si–H in silicon the wrong sign. All are lines of O, C, Si, Ge or As, so no metal's line was checked, and none was measured at a lone defect in a bulk crystal. They are of the same bond at a surface, at an interface or in a film, where its strain, screening and charge differ. Our shift was too large in 13 of the 14 where our defect was charged (mostly O–H), and too small in 15 of the 22 where it was neutral. On 6 shifts between two forms of a guest, mostly in heavily doped or implanted samples, r²SCAN's mean miss was 2.55 eV (89%), with every sign right. Most of that miss is from two shifts in SiO₂ between forms of opposite charge, which it made about 2.5 times too large.", "known_error": "In our tests in r²SCAN, a cell about twice as large moved 35 shifts at 16 charged defects by a mean 0.02 eV (1.5% of their mean size) and at most 0.08, and 12 shifts at 6 neutral ones by a mean 0.04 eV (6%) and at most 0.15, at a deep defect in silicon. A cutoff of 600 eV with harder PAW files for the light elements moved 20 shifts by a mean 0.01 eV (0.7%). Like atoms' core levels in the perfect cells differ by up to 0.04 eV, and mostly by under 0.01, so a shift of under 0.1 eV means little. Searching 61 defects again, with three times the random moves, found a lower state at 7 of their 183 stable charges (4%).", "lines": [{"line": "Ga 2p", "atom": "Ga1", "which": "the defect's own Ga", "neighbours_in_r²SCAN": "6 O at 1.87 to 2.24 Å", "Bader_charge_in_r²SCAN_e": 1.98, "against": "the line of Ga_Zr(-1) in the same crystal", "shift_eV": {"r²SCAN": -0.51, "HSE06": -0.53, "PBEsol": -0.47}, "agreement_between_methods": "The three methods agree on the sign. They span 0.06 eV, or 12% of their mean size.", "parts_in_r²SCAN_eV": {"initial_state": -0.51, "screening": 0.0}, "alignment_and_images_included_in_r²SCAN_eV": -0.34, "reference_sites_in_r²SCAN": [{"neighbours": "6 O at 1.93 to 2.25 Å", "Bader_charge_e": 1.99}]}, {"line": "Sr 3d", "atom": "Sr2", "which": "the defect's own Sr", "neighbours_in_r²SCAN": "7 O at 2.30 to 2.54 Å", "Bader_charge_in_r²SCAN_e": 1.59, "against": "the line of Sr_Zr(-2) in the same crystal", "shift_eV": {"r²SCAN": 0.14, "HSE06": 0.15, "PBEsol": 0.13}, "agreement_between_methods": "The three methods agree on the sign. They span 0.02 eV, or 14% of their mean size.", "parts_in_r²SCAN_eV": {"initial_state": 0.12, "screening": 0.02}, "alignment_and_images_included_in_r²SCAN_eV": -0.22, "reference_sites_in_r²SCAN": [{"neighbours": "7 O at 2.28 to 2.47 Å", "Bader_charge_e": 1.58}]}, {"line": "O 1s", "atom": "O3", "which": "the O whose bonds the defect changes most, or one of several such, which is on or near a site of its own, 1.9 Å from the nearest part of the defect", "neighbours_in_r²SCAN": "1 Ga at 1.87 Å, 1 Zr at 2.02 Å and 1 Sr at 2.36 Å", "Bader_charge_in_r²SCAN_e": -1.31, "against": "the line of O on the same kind of site in the perfect crystal", "shift_eV": {"r²SCAN": -1.15, "HSE06": -1.21, "PBEsol": -1.1}, "shift_from_the_mean_line_of_all_its_sites_eV": {"r²SCAN": -1.37, "HSE06": -1.46, "PBEsol": -1.32}, "agreement_between_methods": "The three methods agree on the sign. They span 0.11 eV, or 10% of their mean size.", "parts_in_r²SCAN_eV": {"initial_state": -1.22, "screening": 0.07}, "alignment_and_images_included_in_r²SCAN_eV": -0.59, "reference_sites_in_r²SCAN": [{"share": 0.5, "neighbours": "4 Zr at 2.15 to 2.27 Å", "Bader_charge_e": -1.36, "shift_from_the_mean_eV": 0.22}, {"is_this_atom's": true, "share": 0.5, "neighbours": "3 Zr at 2.05 to 2.16 Å", "Bader_charge_e": -1.3, "shift_from_the_mean_eV": -0.22}]}], "structure_in_r²SCAN": {"shape": "One Ga lies on a 7-fold site of Zr, with 6 O at 1.87 to 2.24 Å. One Sr lies on a 7-fold site of Zr, with 7 O at 2.30 to 2.54 Å. Those two atoms are 3.77 Å apart.", "largest_force_eV_per_Å": 0.03, "nearest_and_most_shifted_atoms": {"columns": "atom, x, y and z (Å from the defect's middle), Bader charge (e), and initial-state shift (eV; Ga 2p, O 1s, Sr 3d and Zr 3d) from its own site in the perfect crystal, or for one of the defect's own atoms from its reference", "rows": ["Ga1 1.335 1.310 -0.251 +1.98 -0.51", "Sr2 -1.335 -1.309 0.251 +1.59 +0.12", "O3 0.671 -0.152 0.701 -1.31 -1.22", "O4 -0.324 2.266 -0.438 -1.31 -0.49", "O5 2.104 2.480 1.261 -1.35 -0.52", "O6 0.633 0.481 -2.007 -1.31 -0.54", "O7 2.471 2.686 -1.315 -1.35 -0.34", "O8 2.999 0.056 -1.069 -1.36 -0.72", "O9 -0.282 -3.233 -0.448 -1.29 -1.03", "O10 -2.307 0.176 -1.263 -1.35 -0.81", "O11 -0.617 -2.169 2.384 -1.30 -0.95", "O12 -2.721 0.218 1.588 -1.35 -0.66", "O13 -2.707 -2.606 -1.442 -1.36 -0.82", "O14 -3.159 -2.654 1.404 -1.36 -0.86", "O15 2.914 -0.124 1.803 -1.30 -1.29", "Zr16 -1.089 1.574 -2.327 +2.65 -0.57", "Zr17 1.047 -0.966 2.509 +2.63 -0.90"]}, "references": {"Ga_Zr(-1)": "One Ga lies on a 7-fold site of Zr, with 6 O at 1.93 to 2.25 Å.", "Sr_Zr(-2)": "One Sr lies on a 7-fold site of Zr, with 7 O at 2.28 to 2.47 Å."}, "primitive_cell_Å": ["5.1534 0.0000 -0.0098", "0.0000 5.2249 0.0000", "-0.8617 0.0000 5.2606"], "supercell_matrix": [[-1, -2, -1], [1, -2, 1], [-2, 1, 1]], "nearest_image_Å": 12.5}, "run_times": ["r²SCAN relaxation in VASP, with core levels and a triplet's single point, 3 runs (144 atoms): 1,175 to 2,160 s each on 16 vCPUs (AMD EPYC, Intel Xeon).", "r²SCAN relaxation of the perfect cell in VASP, with core levels (144 atoms): 244 s on 16 vCPUs (Intel Xeon).", "r²SCAN single point in VASP, and its Bader charges in critic2, 4 runs (144 atoms): 328 to 491 s each on 16 vCPUs (AMD EPYC, Intel Xeon).", "r²SCAN single points without a core hole and with each, in VASP, from a semilocal warm-up, 4 runs (144 atoms): 432 to 665 s each on 16 vCPUs (AMD EPYC, Intel Xeon).", "HSE06 single point without a core hole, in VASP, from a semilocal warm-up, 4 runs (144 atoms): 681 to 1,391 s each on 16 vCPUs (AMD EPYC, Intel Xeon).", "HSE06 single point with a core hole, in VASP, from a semilocal warm-up, 7 runs (144 atoms): 828 to 1,719 s each on 16 vCPUs (AMD EPYC, Intel Xeon).", "PBEsol single points without a core hole and with each, in VASP, from a semilocal warm-up, 4 runs (144 atoms): 292 to 568 s each on 16 vCPUs (AMD EPYC).", "PBEsol single point without a core hole, in VASP, from a semilocal warm-up (144 atoms): 203 s on 16 vCPUs (AMD EPYC)."]}